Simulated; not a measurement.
{"formula": "BiTeO4F", "space_group": "C2/m", "property": "orbital make-up of the electronic states", "method": {"name": "r²SCAN, with Löwdin's projections of the states", "program": "our DFT code", "known_error": "In our tests on 61 crystals, our DFT code and VASP agreed within 0.05 eV on a centre and 1 point on a share nine times in ten, but another choice of orbitals often changes a share by 10 to 60% of itself, and typically moves a centre by 0.1 eV, or by 0.3 for an early metal's d and 0.7 for a metal's p."}, "notes": ["Our DFT code projects the states on free atoms' orbitals, made orthogonal by Löwdin's method, and our own script averages over energy, so counts and shares are approximate.", "A shell's centre is the mean energy of the middle 80% of its filled states, over all its element's atoms, and its marks are the means around their 10% and 90% points. Its count includes its share of the bonds, so a formally empty shell has one too.", "What a shell has below the lowest energy that is counted, as in the 2s bands of N, O and F, is left out, so its count can be short.", "Energies are from the valence-band top, and states are counted down to −12 eV, or −17 for Bi 6s and Te 5s. A shell may have gaps between its marks, so its centre is a mean and needn't be a level. Weight in a distant band can pull a mark far out, and the centre too.", "The shares of the highest filled and the lowest empty state are means over any states that are degenerate with them. Those within 0.3 eV can differ, since a flatter band nearby can outweigh that state.", "The rest of the states lies in shells that aren't named, such as most elements' outer s, or in no orbital, as between the atoms.", "These states are calculated without spin–orbit coupling, which would split Bi 6p and Te 5p.", "The remaining notes are on the crystal's structure and ground state.", "With spin–orbit coupling a gap in r²SCAN is usually too narrow, so it needn't be nearer the real one than the gap without."], "values": {"filled_shells": {"Bi 6s": {"electrons_per_atom": 1.8, "centre_eV": -7.4, "lower_mark_eV": -10.2, "upper_mark_eV": -0.5}, "Bi 6p": {"electrons_per_atom": 1.1, "centre_eV": -4.13, "lower_mark_eV": -6.4, "upper_mark_eV": -2.0}, "Te 5s": {"electrons_per_atom": 0.7, "centre_eV": -8.73, "lower_mark_eV": -10.2, "upper_mark_eV": -6.2}, "Te 5p": {"electrons_per_atom": 1.4, "centre_eV": -4.5, "lower_mark_eV": -5.6, "upper_mark_eV": -2.4}, "O 2p": {"electrons_per_atom": 5.0, "centre_eV": -2.28, "lower_mark_eV": -5.9, "upper_mark_eV": -0.8}, "F 2p": {"electrons_per_atom": 5.6, "centre_eV": -2.77, "lower_mark_eV": -4.6, "upper_mark_eV": -1.6}}, "shares_within_0.3_eV_of_the_valence_band_top_percent": {"O 2p": 63, "Bi 6s": 19, "F 2p": 13, "Bi 6p": 2, "Te 5p": 1, "the rest": 3}, "shares_within_0.3_eV_of_the_conduction_band_bottom_percent": {"O 2p": 34, "Te 5s": 28, "Bi 6p": 23, "F 2p": 2, "Te 5p": 1, "Bi 6s": 1, "the rest": 11}, "shares_of_the_highest_filled_state_percent": {"O 2p": 61, "Bi 6s": 20, "F 2p": 14, "Bi 6p": 2, "the rest": 3}, "shares_of_the_lowest_empty_state_percent": {"O 2p": 31, "Bi 6p": 28, "Te 5s": 26, "Te 5p": 1, "F 2p": 1, "the rest": 13}}, "structure": {"cell": {"a": 9.622, "b": 7.41, "c": 7.114, "beta": 106.3}, "sites": [["Bi", "4i", 0.2, 0, 0.1308], ["Te", "4i", 0.3516, 0, 0.7062], ["O", "4i", 0.2223, 0, 0.4648], ["O", "4i", 0.4599, 0, 0.2865], ["O", "8j", 0.1889, 0.3136, 0.1485], ["F", "4i", 0.0209, 0, 0.8316]], "relaxed_in": "r²SCAN", "starting_structure": "a calculated one from the Alexandria database"}, "ground_state": {"method": "r²SCAN", "program": "our DFT code", "energy_above_hull_meV_per_atom": 138, "magnetic_order": "none"}, "notes_on_the_results": {"notes": ["The remaining notes are on the crystal's structure and ground state.", "Without spin–orbit coupling, a wide gap in r²SCAN of an oxide of Bi is typically within about 10% of the measured edge of absorption."]}, "run_times": {"this_property": ["Our DFT code, r²SCAN single point with density of states (14 atoms, 100 k-points, 800-point k-mesh for the density of states): 39 s on 16 vCPUs (AMD EPYC)."]}}